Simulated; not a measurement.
{"formula": "Ca5Ag4Sn", "space_group": "P4/mmm", "property": "electric field gradients and quadrupole couplings", "method": {"name": "r²SCAN", "program": "dft", "known_error": "In our tests on 74 crystals, 83 quadrupole couplings of various elements lay typically 10% from the measured ones, and within 25% four times in five, though small ones can be far off."}, "notes": ["Spin–orbit coupling is left out, which can move the gradients at and beside Sn. In our tests it moved some heavy elements' by next to nothing, and Bi's in Bi₂Se₃ by over half."], "caution": "Some of these results are doubtful; see the notes after them.", "values": {"sites": null}, "structure": {"cell": {"a": 3.696, "c": 18.769}, "sites": [["Ca", "1a", 0, 0, 0], ["Ca", "2g", 0, 0, 0.195], ["Ca", "2g", 0, 0, 0.3916], ["Ag", "2h", 0.5, 0.5, 0.0966], ["Ag", "2h", 0.5, 0.5, 0.2916], ["Sn", "1d", 0.5, 0.5, 0.5]], "relaxed_in": "r²SCAN", "starting_structure": "a calculated one from the Alexandria database"}, "ground_state": {"method": "r²SCAN", "program": "dft", "energy_above_hull_meV_per_atom": 65, "magnetic_order": "none"}, "notes_on_the_results": {"notes": ["The gradients are for atoms at rest. Vzz is the tensor's principal value of largest size, in 10²¹ V/m², and η its asymmetry. C_Q is the size of eQVzz/h, for ⁴³Ca, which has spin 7/2 and Q = −40.8 mb (Stone, IAEA, INDC(NDS)-0833, 2021). A site's number counts its element's sites in the structure's order. None is given as a value, since a gradient at Ca didn't settle.", "The gradient at Ca1 didn't settle, since its Vzz of about −0.09 changes by 0.05 on a coarser mesh of k-points.", "At Ca2, Vzz = −0.49 along c and η = 0, so ⁴³Ca has C_Q = 0.482 MHz and its highest NQR line at 0.103 MHz. A coarser mesh of k-points changes it by 7%.", "At Ca3, Vzz = −0.60 along c and η = 0, so ⁴³Ca has C_Q = 0.595 MHz and its highest NQR line at 0.127 MHz.", "Vzz at other sites: Ag1 +1.78, Ag2 +2.60, Sn −15.8.", "At another element's site that isn't called unsure, a coarser mesh of k-points may change the gradient by up to a quarter, or by 0.04 × 10²¹ V/m² where it is small."]}, "run_times": {"this_property": ["r²SCAN single point with electric field gradients, 2 runs (10 atoms): 11 s (864 k-points) and 17 s (1,452 k-points) on 16 vCPUs (AMD EPYC)."]}}